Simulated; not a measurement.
{"formula": "VMo2Rh3", "space_group": "Cmmm", "property": "optical response and colour of a metal", "method": {"name": "r²SCAN", "program": "dft", "known_error": "In our tests on 21 metals, its reflectance near 633 nm missed the measured one by 4 percentage points in the median, but by 19 to 28 in copper, TiN and AuAl₂, and in an earlier test by 38 in VN."}, "notes": ["The spectrum is that of independent particles, without local fields or spin–orbit coupling. The free electrons' damping isn't calculated, but taken as 0.1 eV. The transitions between bands are smeared by 0.1 eV, and their lifetimes, which would smooth peaks and dips, are left out.", "A reflectance is a flat surface's at normal incidence, and the colour is that of its mirror reflection in daylight. They and ε are means over polarisations. The film is free-standing and has that mean ε, and the sunlight is AM1.5G. The sphere is far smaller than the wavelength, and a value for a range is a mean over photon energy.", "The lowest plasmon is taken as the first energy at which ε₁ rises through zero with an ε₂ under 2, or under 5 if that zero is sharp. The strongest peak of energy loss can lie far higher. Over 8 eV ε₁ often grazes zero, so the plasmon can be many eV wide, and another zero could have counted. Its energy hasn't been tested against measurement."], "values": {"unscreened_plasma_energy_of_free_electrons_eV": 6.5, "least_unscreened_plasma_energy_over_polarisations_eV": 6.12, "polarisation_of_plasmon_and_onset": "none, as they are those of the mean ε", "lowest_plasmon_eV": 9.86, "interband_onset_eV": null, "reflectance_percent": {"450 nm": 67, "550 nm": 66, "633 nm": 68, "650 nm": 68}, "permittivity_at_633_nm": {"ε1": -5.4, "ε2": 46}, "interband_ε2": {"0.5 eV": 50, "0.75 eV": 31, "1 eV": 38, "1.25 eV": 44, "1.5 eV": 44, "2 eV": 44, "3 eV": 27, "5 eV": 9.7}, "plasmonic_quality_−ε1/ε2_at_633_nm": 0.12, "colour_CIELAB": {"L*": 85, "a*": 1, "b*": 0, "C*": 1}, "sunlight_absorbed_by_an_opaque_piece_percent": 31, "daylight_through_a_10_nm_film_percent": 9, "width_of_hyperbolic_range_eV": 0.0, "absorption_of_a_small_sphere_in_water_um2_per_um3": {"400 to 700 nm": 7.2, "700 to 1350 nm": 3.1}, "mean_interband_ε2_from_800_to_2500_nm": 39}, "structure": {"cell": {"a": 3.845, "b": 11.534, "c": 7.651}, "sites": [["V", "4i", 0, 0.3355, 0], ["Mo", "2a", 0, 0, 0], ["Mo", "2d", 0, 0, 0.5], ["Mo", "4j", 0, 0.3334, 0.5], ["Rh", "4l", 0, 0.5, 0.2478], ["Rh", "8n", 0, 0.1674, 0.2437]], "relaxed_in": "r²SCAN", "starting_structure": "a calculated one from the Alexandria database"}, "ground_state": {"method": "r²SCAN", "program": "dft", "energy_above_hull_meV_per_atom": 29, "magnetic_order": "none"}, "notes_on_the_results": {"notes": ["The free electrons' plasma energy is 6.50 eV (6.8 along a, 6.6 along b and 6.1 along c). The mean ε₁ first rises through zero at 1.22 eV, but with an ε₂ of 46 that is too damped to count as a plasmon. The lowest zero that is sharp, or has little loss, is the plasmon at 9.86 eV.", "Up to 8 eV, the mean ε₂ of the transitions between bands has a local peak of 50 at 1.8 eV. It is already over 1 at 0.3 eV, the lowest energy that is looked at, so no onset is given. A clear window, in which it stays under 1 just above the plasmon, is looked for only where the plasmon lies under 5 eV.", "At 633 nm, depending on the polarisation, it reflects 69% along a, 69% along b and 65% along c, a contrast of 5 points by the unrounded values.", "The absorption of a small sphere of it in water has no strong, clear peak between 0.5 and 5 eV, but rises to 40 μm² per μm³ by 5 eV. The sphere's plasmon needs ε₁ near −3.5 and a small ε₂.", "From 2.18 eV to 2.64 eV, ε₁ is negative for one polarisation and positive for another, and that is the widest of several such stretches. But to count as hyperbolic it has to be larger in size than ε₂ in both, and no such range is 0.05 eV wide. Within that stretch it comes nearest at 2.36 eV, where ε is −14 + 41i along a, −14 + 42i along b and 3.0 + 30i along c."]}, "run_times": {"this_property": ["r²SCAN single point with independent-particle optics (12 atoms, 400 k-points, 208 bands, k·p interpolation between the k-points): 7.0 min on 4 vCPUs (Intel Xeon)."]}}